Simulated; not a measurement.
{"formula": "ZrNi2P2", "space_group": "I4/mmm", "property": "Bader charges", "method": {"name": "r²SCAN, with Bader's analysis of the density", "program": "our DFT code", "known_error": "In our tests on over 100 crystals, our DFT code's and VASP's mean charges of an element differed by 0.01 e in the median, and by about 0.3 e at most, in perchlorates, where our DFT code's match a calculation with all the electrons."}, "notes": ["A Bader charge is not an oxidation state: in a salt it's usually smaller, and in an alloy it also counts how the atoms share the space.", "Our own script averages the atoms' charges, and gives any maximum of the density on a bond between two like atoms of a non-metal or metalloid to those atoms.", "Electrons between the atoms, as in an electride, count as an atom's unless the density has a maximum there.", "The remaining notes are on the crystal's structure and ground state.", "A real form can lie above another if it is made at high pressure or temperature. DFT can also misrank two forms, as r²SCAN puts rutile above anatase, and hcp Co above bcc."], "caution": "The crystal's structure or ground state is in some doubt; see the notes after the results.", "structure": {"cell": {"a": 3.695, "c": 9.447}, "sites": [["Zr", "2a", 0, 0, 0], ["Ni", "4d", 0, 0.5, 0.25], ["P", "4e", 0, 0, 0.3813]], "relaxed_in": "r²SCAN", "starting_structure": "a calculated one from the Materials Project"}, "values": {"mean_charges_e": {"Zr": 1.68, "Ni": -0.03, "P": -0.81}, "mean_basin_volumes_Å3": {"Zr": 13.3, "Ni": 10.6, "P": 15.0}}, "ground_state": {"method": "r²SCAN", "program": "our DFT code", "energy_above_hull_meV_per_atom": 101, "magnetic_order": "none"}, "notes_on_the_results": {"notes": ["The remaining notes are on the crystal's structure and ground state.", "Another structure of this formula, one from Alexandria in space group P-3m1, lies 92 meV per atom below the crystal."]}, "run_times": {"this_property": ["Our DFT code, r²SCAN single point with Bader charges (5 atoms, 1,600 k-points): 8 s on 4 vCPUs (AMD EPYC)."]}}